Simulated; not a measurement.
{"formula": "PdTeSe2", "space_group": "P2/c", "property": "optical response and colour of a metal", "method": {"name": "r²SCAN", "program": "dft", "known_error": "In our tests on 21 metals, its reflectance near 633 nm missed the measured one by 4 percentage points in the median, but by 19 to 28 in copper, TiN and AuAl₂, and in an earlier test by 38 in VN."}, "notes": ["The spectrum is that of independent particles, without local fields or spin–orbit coupling. The free electrons' damping isn't calculated, but taken as 0.1 eV. The transitions between bands are smeared by 0.1 eV, and their lifetimes, which would smooth peaks and dips, are left out.", "A reflectance is a flat surface's at normal incidence, and the colour is that of its mirror reflection in daylight. They and ε are means over polarisations. The film is free-standing and has that mean ε, and the sunlight is AM1.5G. The sphere is far smaller than the wavelength, and a value for a range is a mean over photon energy.", "The lowest plasmon is taken as the first energy at which ε₁ rises through zero with an ε₂ under 2, or under 5 if that zero is sharp. The strongest peak of energy loss can lie far higher."], "values": {"unscreened_plasma_energy_of_free_electrons_eV": 4.6, "least_unscreened_plasma_energy_over_polarisations_eV": 3.5, "polarisation_of_plasmon_and_onset": "in the direction in which the crystal conducts best", "lowest_plasmon_eV": 5.5, "interband_onset_eV": null, "reflectance_percent": {"450 nm": 60, "550 nm": 65, "633 nm": 64, "650 nm": 64}, "permittivity_at_633_nm": {"ε1": -9.7, "ε2": 17}, "interband_ε2": {"0.5 eV": 72, "0.75 eV": 46, "1 eV": 38, "1.25 eV": 31, "1.5 eV": 28, "2 eV": 17, "3 eV": 8.4, "5 eV": 2.8}, "plasmonic_quality_−ε1/ε2_at_633_nm": 0.57, "colour_CIELAB": {"L*": 84, "a*": -2, "b*": 4, "C*": 4}, "sunlight_absorbed_by_an_opaque_piece_percent": 34, "daylight_through_a_10_nm_film_percent": 27, "width_of_hyperbolic_range_eV": 0.0, "absorption_of_a_small_sphere_in_water_um2_per_um3": {"400 to 700 nm": 21, "700 to 1350 nm": 4.6}, "mean_interband_ε2_from_800_to_2500_nm": 40}, "structure": {"cell": {"a": 7.877, "b": 3.913, "c": 6.32, "beta": 90.76}, "sites": [["Pd", "2e", 0, 0.2574, 0.25], ["Te", "2b", 0.5, 0.5, 0], ["Se", "4g", 0.1665, 0.2514, 0.9157]], "relaxed_in": "r²SCAN", "starting_structure": "a calculated one from the Alexandria database"}, "ground_state": {"method": "r²SCAN", "program": "dft", "energy_above_hull_meV_per_atom": 94, "magnetic_order": "none"}, "notes_on_the_results": {"notes": ["The free electrons' plasma energy is 4.60 eV (5.7 at 32° from c, 4.3 at 31° from a and 3.5 along b). The plasmon is given for light polarised in the direction in which the crystal conducts best. With the transitions between bands, the lowest plasmon lies at 5.50 eV, where that polarisation's ε₁ rises through zero and ε₂, with the free electrons' part, is 2.3. With such a loss a zero counts only if its width is under a fifth of its energy, and this one's width is 1.02 eV.", "For light polarised in the direction in which the crystal conducts best, the ε₂ of the transitions between bands is already over 1 at 0.3 eV, the lowest energy that is looked at, so no onset is given. A clear window, in which it stays under 1 just above the plasmon, is looked for only where the plasmon lies under 5 eV.", "At 633 nm, by axis, ε is −18 + 17i at 37° from c, −9.1 + 17i along b and −1.8 + 17i at 36° from a. Depending on the polarisation, the reflectance runs from 54 to 75%, a contrast of 21 points.", "The absorption of a small sphere of it in water has no strong, clear peak between 0.5 and 5 eV, but rises to 91 μm² per μm³ by 5 eV. The sphere's plasmon needs ε₁ near −3.5 and a small ε₂.", "From 4.66 eV to 8 eV, the highest that is looked at, ε₁ is negative for one polarisation and positive for another, and that is the widest of several such stretches. But to count as hyperbolic it has to be larger in size than ε₂ in both, and no such range is 0.05 eV wide. Within that stretch it comes nearest at 5.25 eV, where ε is −2.7 + 2.9i nearly perpendicular to the bc plane and 1.6 + 1.8i along b."]}, "run_times": {"this_property": ["r²SCAN single point with independent-particle optics (8 atoms, 320 k-points, 160-point k-mesh for the optics, 133 bands, k·p interpolation between the k-points): 3.4 min on 4 vCPUs (Intel Xeon)."]}}